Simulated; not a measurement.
{"formula": "TmRhB4", "space_group": "Pbam", "property": "plasma frequency and Fermi velocity", "method": {"name": "r²SCAN", "program": "Our DFT code and BoltzTraP2 26.3.1", "known_error": "In our tests on 28 metals, its plasma frequencies missed the measured ones by 13% in the median and were mostly too high, most of all in the magnets Fe and FeSn, at 1.7 and 2.6 times the measured."}, "notes": ["BoltzTraP2 interpolated the bands from 402 irreducible k-points. The sums over the Fermi surface are at 300 K, without spin–orbit coupling. The plasma frequency is Drude's, unscreened. All electrons are taken to have one mean free path λ, which isn't calculated. Correlations that make electrons heavier are left out.", "The remaining notes are on the crystal's structure and ground state.", "Tm is calculated as trivalent, with its 4f electrons held in the core, so their moment and levels are left out. Its PAW file is pslibrary's, regenerated with an added f projector that was set by agreement with VASP."], "structure": {"cell": {"a": 5.911, "b": 11.46, "c": 3.521}, "sites": [["Tm", "4g", 0.1315, 0.1488, 0], ["Rh", "4g", 0.1428, 0.4051, 0], ["B", "4h", 0.022, 0.6932, 0.5], ["B", "4h", 0.1128, 0.5473, 0.5], ["B", "4h", 0.1356, 0.9697, 0.5], ["B", "4h", 0.2088, 0.8127, 0.5]], "relaxed_in": "r²SCAN", "starting_structure": "a calculated one from the Materials Project"}, "values": {"plasma_frequency_eV": 2.87, "rms_fermi_velocity_1e5_m_per_s": 3.86, "resistivity_times_mean_free_path_1e-16_ohm_m2": 24.7, "lowest_plasma_frequency_eV": 2.39, "highest_plasma_frequency_eV": 3.1, "resistivity_times_mean_free_path_along_best_axis_1e-16_ohm_m2": 20.8, "resistivity_times_mean_free_path_along_worst_axis_1e-16_ohm_m2": 32.7}, "ground_state": {"method": "r²SCAN", "program": "our DFT code", "energy_above_hull_meV_per_atom": 0, "magnetic_order_without_4f_moments": "none"}, "notes_on_the_results": {"notes": ["The plasma frequency is 3.10 eV along b, 3.05 along a and 2.39 along c, with a root mean square of 2.87. On their own k-mesh, these sums have 0.21 states per eV and atom at the Fermi level.", "The resistivity times λ is 20.8 × 10⁻¹⁶ Ω m² along b, 23.2 along a and 32.7 along c, with a harmonic mean of 24.7."]}, "run_times": {"this_property": ["Our DFT code, r²SCAN single point with band energies, 5 runs (24 atoms, 210 k-points): from 12 s (bands at 66 k-points) to 41 s (bands at 320 k-points) on 16 vCPUs (AMD EPYC), summing to 2.0 min.", "BoltzTraP2, band interpolation and Boltzmann transport, 3 runs (24 atoms): from 2 s (6 bands, 66 irreducible k-points) to 3 s (7 bands, 402 irreducible k-points) on 4 vCPUs (AMD EPYC), summing to 8 s.", "Together these used 33 vCPU-minutes."]}}